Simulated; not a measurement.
{"formula": "MgV4O8F4", "space_group": "P1", "property": "refractive index and optical absorption", "method": {"name": "r²SCAN+U by independent particles, moved to HSE06's gap, without excitons, local fields, phonons or spin–orbit coupling", "program": "dft", "known_error": "We have no test on magnets, and in our tests on 54 other crystals with direct gaps over 1.2 eV, it missed the refractive index measured below the gap by 3% on average."}, "notes": ["HSE06 can hold up moments and open a false gap in a compound that is really a metal, as many with one d electron or a mixed valence are.", "The onsets share the error of HSE06's gap. In our tests on seven magnetic oxides of Ti or V, HSE06's gap was 0.9 to 2.2 eV wider than the measured one.", "The remaining notes are on the crystal's structure and ground state.", "r²SCAN+U can choose the wrong magnetic order, or give one to a crystal that really has none.", "A U can give moments to a compound with one d electron that really has none, as it does the metal SrVO₃, and VO₂, whose ions really pair."], "caution": "Some of these results are doubtful; see the notes after them.", "structure": {"cell": {"a": 4.975, "b": 5.333, "c": 8.836, "alpha": 82.46, "beta": 77.57, "gamma": 67.19}, "sites": [["Mg", "1a", -0.0055, 0.0106, -0.0027], ["V", "1a", 0.0092, 0.6421, 0.4356], ["V", "1a", 0.2353, -0.0031, 0.6423], ["V", "1a", 0.3281, 0.434, 0.8979], ["V", "1a", 0.6595, 0.5443, 0.1654], ["O", "1a", -0.001, 0.6172, 0.0164], ["O", "1a", 0.0371, 0.3919, 0.5686], ["O", "1a", 0.1588, 0.8759, 0.4977], ["O", "1a", 0.267, 0.1811, 0.83], ["O", "1a", 0.3076, 0.5121, 0.3015], ["O", "1a", 0.3982, 0.6571, 0.7568], ["O", "1a", 0.6007, 0.3327, 0.0129], ["O", "1a", 0.7421, 0.6615, 0.3142], ["F", "1a", 0.4042, 0.8418, 0.0665], ["F", "1a", 0.6307, 0.954, 0.5415], ["F", "1a", 0.8825, 0.0284, 0.7837], ["F", "1a", 0.9195, 0.1751, 0.2011]], "relaxed_in": "r²SCAN+U (U = 1 eV on V)", "starting_structure": "a calculated one from the Materials Project"}, "values": {"refractive_index_at_long_wavelengths": 2.05, "electronic_permittivity": 4.2, "refractive_index_at_589_nm": 2.15, "refractive_index_at_589_nm_by_polarisation": {"at 53° from b": 2.02, "at 45° from b": 2.12, "at 20° from c": 2.3}, "birefringence_at_long_wavelengths": 0.244, "birefringence_at_589_nm": 0.282, "abbe_number": null, "onset_of_direct_absorption_at_1_per_μm_eV": 2.46, "onset_above_band_gap_eV": 0.04, "onset_of_direct_absorption_at_10_per_μm_eV": 4.01, "direct_absorption_at_589_nm_per_μm": 0, "efficiency_of_an_ideal_solar_cell_0.5_μm_thick_by_direct_absorption_percent": 9.8}, "ground_state": {"method": "r²SCAN+U", "program": "dft", "energy_above_hull_meV_per_atom": 94, "magnetic_order": "antiferromagnetic", "kind_of_order_is_decided_in_this_method": false}, "notes_on_the_results": {"notes": ["Every transition is moved up by 1.48 eV, which makes the least direct gap 2.46 eV, as in HSE06. The band gap in HSE06 is 2.43 eV, and without phonons nothing is absorbed between the two.", "The transition across r²SCAN+U's least direct gap is weak: its Kane energy 2|p|²/m is 0.02 eV, as a mean over polarisations. No transition at that point up to 3.0 eV higher has a mean Kane energy of 1 eV.", "Some polarisation reaches 1 per μm at 2.46 eV, and at 3.05 eV all of them do, a spread of 0.59 eV. The first polarisation lies at 27° from a and the last at 26° from a, 38° apart. In between, the strongest absorption falls back to 0.67 per μm, at 2.82 eV.", "Up to 9 eV, the mean ε₂, smoothed by 0.1 eV, has peaks of 0.62 at 3.2 eV and 5.8 at 6.0 eV.", "The mean index rises by 0.0608 from 656 to 486 nm, for an Abbe number of 18.9, which doesn't count, since the crystal absorbs at or near those wavelengths.", "Sunlight (AM1.5G) offers 7.1 mA/cm² above the band gap of 2.43 eV, of which a film 500 nm thick on a mirror, with no reflection at its front, absorbs 5.0. With only the radiative loss of a perfect absorber with that gap, a film's efficiency would be 9.8%. That is as uncertain as the absorption near the edge.", "The shift exceeds the gap that it corrects, so the strength of the absorption near the edge is uncertain. Where that absorption is strong, the index is uncertain too, even at long wavelengths. In a magnet one shift for all transitions is crude, and those within an ion's own shell, which colour many such crystals, are missing.", "The remaining notes are on the crystal's structure and ground state.", "The magnetic order is undecided, since the lowest states are too close to rank with confidence.", "The gap depends on the order: in r²SCAN+U and on the same k-points, another state, with a net moment of 2.0 μB per formula unit, has a gap that is 0.12 eV narrower."]}, "run_times": {"this_property": ["HSE06 single point with band energies (34 atoms, 20 k-points, bands at 6 k-points, spin-polarised): 2.8 min on 16 vCPUs (AMD EPYC).", "r²SCAN+U single point with independent-particle optics (34 atoms, 98 k-points, 272 bands, k·p interpolation between the k-points, spin-polarised): 5.1 min on 16 vCPUs (AMD EPYC).", "r²SCAN+U single point with independent-particle optics (34 atoms, 98 k-points, 1 k-point for the optics, 83 empty bands, spin-polarised): 5.5 min on 16 vCPUs (AMD EPYC).", "Together these used 3.6 vCPU-hours."]}}